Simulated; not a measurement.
{"material": "amorphous SiO₂/largely crystalline HfO₂ with an oxide layer of 50% Ba and 50% Y, at 3.6×10¹⁴ cations/cm²", "family": "thinner and thicker dipole layers between amorphous silica and largely crystalline hafnia", "design": {"dopant": "Y", "codopant": "Ba", "share": 50, "cations": 4}, "added_cations_1e14_per_cm2": {"Ba": 1.81, "Y": 1.81}, "method": "Learned potentials made this structure. NEP89 quenched the two films, and PET-MAD relaxed them, and then, with every mass set to 25 u, melted the middle of the stack at 5000 K, held it at 3200 K for 4.5 ps, cooled it to 1400 K in 9 ps and then to 100 K, and relaxed it. r²SCAN at 500 eV (PAW, Γ point, dipole correction) then relaxed it for up to 12 steps, towards 0.12 eV/Å. Atoms tagged 0 stayed where the potentials put them, and those tagged 2 moved as one body. The undoped stacks' and crystalline oxides' values were calculated beforehand in the DFT code, with the same PAW files. A threshold shift is the vacuum step of a blank, which is the same stack with a layer of HfO₂, less this stack's. The blank's layer has as many cations as this one. What HSE06 adds to the blank is taken from a blank with eight. No cell was tested for whether bonds still join the silica to the hafnia.", "check_against_measurements": "At this dose the method failed its check. With La, Al and Y, mean shifts from the blank were 0.165 V off, where predicting no shift gives 0.166, though the three came out in the measured order. From the stack with no layer, which wasn't the check's zero, they were 0.05 V off. The measured values were interpolated or scaled from other doses, and the other elements and quantities are unchecked at this one. No measured shift was compared for Ba. Measured with Y alone, in other stacks: −0.14 V for 0.1 nm of its oxide, and −0.22 V for 0.7 nm (Zheng et al., IEEE Transactions on Electron Devices, 2022).", "limits": "There is no silicon channel, gate metal or fixed charge, and the layer was put at the interface by hand. The potentials have no explicit long-range electrostatics. PET-MAD's energies favour large dipoles more than r²SCAN's do, so it probably exaggerates differences between layers. The slab's free faces can set its gap. The melt's height is fixed by an assumed volume for each oxide, which the added thickness mostly repeats.", "note": "This is one small glass. Its step scatters from glass to glass by 0.6 to 1.2 V, depending on the layer, so only the mean of many is a prediction. A state's shares are as the DFT code divides it among the atoms, and another division would give other shares.", "zero_of_the_shifts": "The blank only adds HfO₂ to HfO₂, which should shift nothing, yet its vacuum step lies 0.21 ± 0.05 V from that of the stack with no layer, for an unknown cause. So the zero of these shifts is unsure by about that much, and those from the blank were mostly more negative than the measured ones.", "threshold_shift_of_all_cells_V": {"mean": -0.535, "standard_error": 0.074, "cells": 128, "mean_from_the_stack_with_no_layer": -0.322}, "r2SCAN": {"vacuum_step_hafnia_less_silica_eV": -0.97, "slab_gap_eV": 4.268, "highest_filled_state_shares": {"O": 0.93, "Si": 0.04, "Hf": 0.0, "Y": 0.0, "Ba": 0.03}, "lowest_empty_state_shares": {"O": 0.4, "Si": 0.0, "Hf": 0.6, "Y": 0.0, "Ba": 0.0}, "threshold_shift_V": -0.421, "largest_force_left_eV_per_angstrom": 0.116, "dopants": {"Ba": {"effective_coordination_number": 4.78, "oxygen_bond_angstrom": 2.711, "share_of_its_oxygens_on_Si": 0.82, "share_of_its_oxygens_on_Hf": 0.45}, "Y": {"effective_coordination_number": 5.58, "oxygen_bond_angstrom": 2.285, "share_of_its_oxygens_on_Si": 0.33, "share_of_its_oxygens_on_Hf": 0.75}}, "Si_O_Si_bridges": 43, "oxygens_on_one_Si": 11, "O_O_bonds": 0}, "structure_from_the_learned_potentials": {"cell_angstrom": [10.5, 10.5, 29.0], "elements": "O O O O O O O O O O Si O O Si O Si O Si Si Si O O Si O Si Si O O O O O O O O O Si Si Si Si O O O O Si Si Si Si O O O O O O Si O Si Si Si O Si Si O O O Si O O O O O O O O O Hf O O Hf O O O O Hf Hf O Hf Hf O O O O O O O Hf Hf Hf O O O Hf O O O O Hf O O O O O Hf Hf O O O O Hf O O O Hf Hf O O Hf Hf O O O Hf O Hf O O Hf Hf O Hf O Hf O O O O Y Y O O Ba O Ba O", "tags": "111111010110011001101100110001111110100000001100101011010100010101000000212212122222111121121111122112211112221212222211212122112222211111212211111111111", "positions_angstrom": [[0.399, 2.776, 17.163], [7.74, 8.612, 12.984], [9.226, 9.768, 11.154], [3.147, 7.276, 12.596], [9.78, 4.757, 11.605], [1.141, 0.428, 10.544], [4.453, 9.65, 7.236], [3.481, 1.734, 15.707], [8.537, 1.467, 6.787], [8.707, 7.108, 11.072], [3.315, 5.694, 12.152], [7.376, 3.233, 5.474], [0.946, 4.693, 7.476], [4.37, 0.726, 12.158], [5.603, 0.352, 11.131], [6.876, 3.673, 9.398], [5.668, 2.308, 6.999], [4.928, 1.953, 15.048], [1.722, 1.931, 10.738], [7.638, 4.477, 6.515], [7.526, 4.714, 10.477], [6.99, 2.13, 9.919], [7.037, 1.801, 6.259], [3.736, 7.984, 9.295], [4.463, 8.212, 12.586], [10.272, 10.234, 10.019], [4.227, 7.091, 6.888], [0.634, 2.072, 7.068], [2.06, 8.692, 7.369], [10.332, 8.192, 13.011], [3.202, 1.614, 11.413], [4.037, 5.708, 10.678], [8.665, 4.06, 15.361], [7.829, 2.398, 18.196], [0.48, 4.126, 13.96], [10.15, 5.696, 7.5], [8.125, 5.472, 15.938], [1.544, 3.213, 7.805], [5.978, 0.838, 9.646], [6.539, 0.26, 5.882], [0.088, 8.867, 9.202], [5.784, 6.479, 8.865], [7.687, 3.846, 8.013], [4.573, 2.698, 8.125], [7.009, 7.749, 14.135], [4.766, 6.981, 10.029], [0.469, 8.68, 7.62], [9.09, 5.178, 6.374], [5.362, 7.882, 11.248], [5.279, 3.87, 9.04], [7.686, 6.259, 14.313], [10.352, 9.984, 6.844], [3.954, 9.746, 12.695], [9.092, 8.381, 12.06], [9.738, 0.863, 8.974], [0.625, 4.191, 12.374], [5.798, 6.813, 7.257], [8.948, 5.627, 10.51], [4.536, 1.378, 9.081], [9.944, 0.983, 7.374], [3.575, 8.362, 7.706], [4.221, 4.948, 13.219], [6.461, 5.6, 6.428], [0.824, 2.667, 11.855], [6.073, 9.755, 7.099], [6.105, 1.114, 15.814], [9.519, 5.755, 8.993], [6.605, 8.215, 6.947], [3.15, 3.108, 7.464], [6.627, 10.364, 8.515], [1.504, 2.949, 9.393], [10.481, 7.232, 7.102], [4.538, 1.374, 21.708], [2.893, 7.99, 19.226], [1.036, 8.095, 23.098], [1.033, 9.349, 21.515], [0.922, 7.797, 17.68], [6.285, 5.511, 21.998], [4.691, 10.161, 17.726], [1.038, 6.624, 21.71], [6.284, 4.136, 23.468], [8.032, 9.351, 21.515], [9.786, 5.512, 21.998], [4.538, 2.844, 23.1], [7.09, 8.542, 15.544], [1.01, 3.897, 19.438], [1.089, 9.196, 19.294], [9.716, 5.319, 19.91], [8.035, 6.626, 21.708], [9.656, 6.272, 16.058], [0.86, 5.229, 17.947], [1.039, 4.098, 21.518], [6.376, 0.026, 19.819], [9.77, 0.067, 19.848], [0.351, 4.454, 15.909], [2.641, 6.417, 17.843], [6.162, 7.671, 17.099], [2.788, 1.696, 23.525], [2.785, 4.137, 23.476], [0.886, 0.093, 17.79], [8.084, 4.016, 19.354], [9.781, 1.697, 23.525], [2.788, 6.947, 23.526], [6.254, 4.794, 19.783], [9.86, 2.75, 19.672], [9.787, 6.629, 18.277], [5.438, 3.486, 15.097], [6.285, 9.387, 23.473], [8.036, 1.379, 21.699], [4.536, 6.626, 21.706], [6.101, 8.054, 19.112], [9.783, 0.261, 21.999], [4.383, 3.956, 19.327], [6.284, 6.945, 23.525], [9.786, 6.947, 23.524], [4.542, 9.35, 21.513], [4.533, 4.099, 21.517], [2.785, 0.261, 21.998], [2.775, 10.482, 19.826], [8.452, 5.076, 17.713], [1.035, 1.374, 21.715], [4.477, 9.226, 19.458], [4.537, 8.095, 23.098], [9.859, 8.076, 19.722], [2.786, 9.388, 23.467], [8.036, 2.845, 23.094], [9.719, 1.367, 18.214], [5.001, 2.29, 18.435], [8.036, 4.103, 21.512], [6.29, 1.694, 23.522], [8.035, 8.096, 23.099], [9.784, 4.139, 23.469], [6.288, 0.259, 21.997], [2.584, 2.762, 19.24], [4.006, 4.876, 17.651], [8.079, 9.162, 19.378], [6.358, 0.996, 17.768], [8.222, 10.433, 17.757], [1.036, 2.847, 23.102], [4.212, 7.308, 16.786], [2.787, 5.509, 22.002], [9.781, 9.388, 23.47], [8.189, 7.779, 17.841], [2.124, 5.537, 15.853], [4.987, 1.568, 13.404], [2.918, 1.235, 17.708], [4.321, 5.314, 15.388], [1.845, 5.104, 11.887], [6.54, 5.86, 16.409], [7.176, 3.716, 13.235], [5.394, 7.674, 13.827], [10.204, 8.706, 15.35], [2.711, 5.311, 19.835]]}, "structure_after_r2SCAN": {"cell_angstrom": [10.5, 10.5, 29.0], "elements": "O O O O O O O O O O Si O O Si O Si O Si Si Si O O Si O Si Si O O O O O O O O O Si Si Si Si O O O O Si Si Si Si O O O O O O Si O Si Si Si O Si Si O O O Si O O O O O O O O O Hf O O Hf O O O O Hf Hf O Hf Hf O O O O O O O Hf Hf Hf O O O Hf O O O O Hf O O O O O Hf Hf O O O O Hf O O O Hf Hf O O Hf Hf O O O Hf O Hf O O Hf Hf O Hf O Hf O O O O Y Y O O Ba O Ba O", "tags": "111111010110011001101100110001111110100000001100101011010100010101000000212212122222111121121111122112211112221212222211212122112222211111212211111111111", "positions_angstrom": [[0.134, 2.922, 17.063], [7.55, 8.675, 12.849], [9.152, 9.786, 11.107], [3.028, 7.307, 12.444], [9.72, 4.759, 11.57], [1.109, 0.423, 10.568], [4.453, 9.65, 7.236], [3.242, 1.784, 15.589], [8.537, 1.467, 6.787], [8.649, 7.129, 11.047], [3.224, 5.716, 12.062], [7.376, 3.233, 5.474], [0.946, 4.693, 7.476], [4.308, 0.759, 12.107], [5.582, 0.369, 11.133], [6.876, 3.673, 9.398], [5.668, 2.308, 6.999], [4.709, 2.03, 14.992], [1.676, 1.938, 10.73], [7.638, 4.477, 6.515], [7.484, 4.75, 10.453], [6.992, 2.13, 9.909], [7.037, 1.801, 6.259], [3.736, 7.984, 9.295], [4.338, 8.245, 12.506], [10.251, 10.228, 10.02], [4.227, 7.091, 6.888], [0.634, 2.072, 7.068], [2.06, 8.692, 7.369], [10.136, 8.266, 13.067], [3.172, 1.663, 11.352], [3.965, 5.683, 10.601], [8.452, 4.201, 15.281], [7.528, 2.56, 18.15], [0.361, 4.15, 13.923], [10.15, 5.696, 7.5], [7.896, 5.618, 15.844], [1.544, 3.213, 7.805], [5.978, 0.838, 9.646], [6.539, 0.26, 5.882], [0.088, 8.867, 9.202], [5.784, 6.479, 8.865], [7.687, 3.846, 8.013], [4.573, 2.698, 8.125], [6.84, 7.842, 14.032], [4.743, 6.957, 10.012], [0.469, 8.68, 7.62], [9.09, 5.178, 6.374], [5.318, 7.844, 11.245], [5.279, 3.87, 9.04], [7.483, 6.344, 14.2], [10.352, 9.984, 6.844], [3.838, 9.78, 12.595], [8.965, 8.421, 12.036], [9.738, 0.863, 8.974], [0.544, 4.188, 12.345], [5.798, 6.813, 7.257], [8.908, 5.652, 10.494], [4.536, 1.378, 9.081], [9.944, 0.983, 7.374], [3.575, 8.362, 7.706], [4.155, 5.036, 13.15], [6.461, 5.6, 6.428], [0.769, 2.66, 11.848], [6.073, 9.755, 7.099], [5.883, 1.204, 15.765], [9.519, 5.755, 8.993], [6.605, 8.215, 6.947], [3.15, 3.108, 7.464], [6.627, 10.364, 8.515], [1.504, 2.949, 9.393], [10.481, 7.232, 7.102], [4.235, 1.544, 21.612], [2.612, 8.163, 19.116], [0.733, 8.265, 23.001], [0.73, 9.519, 21.418], [0.64, 7.964, 17.592], [5.982, 5.68, 21.901], [4.391, 10.334, 17.634], [0.735, 6.794, 21.614], [5.981, 4.306, 23.371], [7.729, 9.521, 21.418], [9.483, 5.682, 21.901], [4.235, 3.013, 23.003], [6.958, 8.655, 15.427], [0.727, 4.072, 19.349], [0.803, 9.365, 19.202], [9.425, 5.492, 19.812], [7.732, 6.796, 21.611], [9.402, 6.439, 15.975], [0.586, 5.39, 17.844], [0.736, 4.268, 21.421], [6.076, 0.189, 19.725], [9.471, 0.24, 19.757], [0.108, 4.607, 15.83], [2.374, 6.587, 17.734], [5.909, 7.853, 16.972], [2.485, 1.866, 23.429], [2.482, 4.307, 23.38], [0.584, 0.254, 17.707], [7.794, 4.194, 19.264], [9.478, 1.867, 23.428], [2.485, 7.117, 23.429], [5.964, 4.962, 19.688], [9.581, 2.926, 19.573], [9.512, 6.793, 18.182], [5.177, 3.573, 15.081], [5.982, 9.557, 23.376], [7.733, 1.549, 21.603], [4.233, 6.796, 21.61], [5.816, 8.23, 18.983], [9.48, 0.431, 21.902], [4.092, 4.126, 19.238], [5.982, 7.115, 23.428], [9.483, 7.117, 23.427], [4.239, 9.52, 21.416], [4.23, 4.268, 21.42], [2.482, 0.431, 21.901], [2.482, 10.651, 19.728], [8.177, 5.231, 17.611], [0.732, 1.544, 21.618], [4.184, 9.39, 19.362], [4.234, 8.265, 23.001], [9.573, 8.244, 19.628], [2.483, 9.558, 23.37], [7.733, 3.015, 22.997], [9.423, 1.544, 18.136], [4.695, 2.465, 18.332], [7.733, 4.273, 21.415], [5.987, 1.864, 23.426], [7.732, 8.266, 23.002], [9.481, 4.309, 23.372], [5.985, 0.428, 21.9], [2.293, 2.939, 19.14], [3.749, 5.05, 17.569], [7.798, 9.322, 19.286], [6.063, 1.165, 17.727], [7.934, 10.591, 17.672], [0.733, 3.017, 23.005], [3.964, 7.462, 16.686], [2.484, 5.679, 21.906], [9.478, 9.558, 23.374], [7.907, 7.933, 17.76], [1.895, 5.687, 15.768], [4.861, 1.625, 13.359], [2.624, 1.394, 17.611], [4.099, 5.442, 15.332], [1.771, 5.085, 11.838], [6.305, 6.04, 16.282], [6.889, 3.846, 13.195], [5.21, 7.765, 13.804], [9.885, 8.988, 15.372], [2.416, 5.488, 19.734]]}, "run_times": ["melt and quench of 2 cells with the learned potential PET-MAD, 64 runs (153 atoms): 1,870 to 5,090 s each on 4 vCPUs (AMD EPYC, Intel Xeon).", "r²SCAN relaxation, 128 runs (153 atoms): 103 to 1,250 s each on 16 vCPUs (AMD EPYC, Intel Xeon).", "HSE06 single point, 4 runs (153 atoms): 381 to 768 s each on 16 vCPUs (AMD EPYC, Intel Xeon)."]}